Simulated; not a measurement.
{"formula": "BiMnGeO5", "space_group": "C2/c", "property": "phonon spectrum", "method": {"name": "harmonic phonons by finite displacements in r²SCAN+U", "program": "Our DFT code for the forces and phonopy 4.13 for the interpolation, with our own scripts for the force constants and sums", "known_error": "In our tests of r²SCAN, 11 of 136 crystals with a measured structure had an imaginary mode, and in 7 crystals whose lowest mode was at 20i to 73i cm⁻¹, VASP's lay within 9 cm⁻¹ of it."}, "notes": ["The force constants are from frozen waves at 6 distinct wavevectors, on a superlattice that is at least 11 Å across.", "The LO–TO splitting is from Born charges and ε∞ found by perturbation theory in our DFT code with PBEsol+U, on the crystal as relaxed in PBEsol+U, with a U of 3.9 eV on Mn, so the longitudinal modes and the highest frequency are less sure than the rest.", "The optical frequencies at Γ are without the shift of the longitudinal modes.", "The zone's boundary is listed only where a wave doubles the cell.", "A negative frequency is an imaginary one.", "Wavevectors q are in the reciprocal axes of the conventional cell. After ≡ comes the shortest equivalent one.", "The vibrations are calculated without spin–orbit coupling, which can shift them with such heavy atoms.", "The remaining notes are on the crystal's structure and ground state.", "In our tests on oxides, the gap in r²SCAN with a U missed measured ones by 0.5 eV on average, and was about as often too wide as too narrow.", "r²SCAN+U can choose the wrong magnetic order, or give one to a crystal that really has none."], "caution": "Some of these results are doubtful; see the notes after them.", "values": {"has_imaginary_modes": true, "most_imaginary_frequency_cm-1": -52, "most_imaginary_at": "q = (1, 0, 0) ≡ (0, 1, 0)", "highest_frequency_cm-1": 813, "optical_frequencies_at_gamma_cm-1": [-45, 35, 68, 82, 94, 110, 110, 137, 143, 179, 197, 207, 215, 219, 222, 234, 246, 248, 260, 272, 287, 298, 330, 354, 360, 366, 371, 374, 397, 407, 417, 427, 453, 512, 558, 598, 611, 676, 688, 703, 728, 743, 784, 791, 798], "highest_longitudinal_frequency_at_gamma_cm-1": 804, "frequencies_at_zone_boundary_cm-1": {"q = (1, 0, 0) ≡ (0, 1, 0)": [-52, 23, 48, 66, 87, 90, 114, 121, 129, 139, 152, 159, 166, 167, 190, 207, 218, 235, 242, 243, 254, 264, 264, 289, 319, 321, 341, 343, 358, 386, 396, 398, 416, 431, 433, 433, 547, 574, 597, 607, 687, 696, 740, 740, 744, 777, 798, 810], "q = (1/2, 1/2, 1/2)": [19, 58, 59, 89, 100, 101, 112, 117, 125, 129, 158, 176, 179, 189, 200, 207, 212, 219, 221, 235, 260, 262, 274, 293, 307, 314, 324, 328, 368, 377, 380, 391, 393, 422, 462, 464, 534, 549, 615, 636, 688, 706, 709, 748, 766, 774, 801, 808], "q = (1/2, 1/2, 0)": [47, 67, 74, 81, 82, 86, 111, 127, 130, 136, 146, 158, 171, 192, 199, 207, 208, 218, 225, 239, 256, 266, 270, 290, 298, 302, 329, 367, 375, 379, 384, 387, 403, 429, 454, 467, 516, 576, 601, 623, 690, 704, 712, 740, 741, 793, 799, 812], "q = (0, 0, 1/2)": [58, 58, 70, 70, 98, 98, 104, 104, 137, 137, 157, 157, 184, 184, 201, 201, 237, 237, 243, 243, 274, 274, 293, 293, 306, 306, 347, 347, 362, 362, 378, 378, 416, 416, 451, 451, 534, 534, 640, 640, 687, 687, 714, 714, 783, 783, 798, 798], "q = (1, 0, 1/2) ≡ (0, 1, 1/2)": [66, 66, 73, 73, 90, 90, 119, 119, 137, 137, 169, 169, 179, 179, 188, 188, 235, 235, 245, 245, 268, 268, 295, 295, 312, 312, 330, 330, 367, 367, 391, 391, 411, 411, 438, 438, 544, 544, 618, 618, 695, 695, 731, 731, 770, 770, 803, 803]}, "dispersion_cm-1": {"(ζ, 0, 0)": {"ζ = 0": [-45, 0, 0, 0, 68, 68, 94, 110, 110, 118, 137, 143, 179, 199, 207, 215, 219, 222, 235, 246, 248, 260, 272, 292, 330, 354, 360, 366, 368, 374, 388, 397, 407, 417, 453, 464, 512, 558, 599, 611, 688, 696, 703, 728, 784, 791, 798, 804], "ζ = 1/2*": [54, 61, 69, 82, 85, 94, 111, 130, 133, 139, 143, 156, 175, 181, 197, 203, 216, 220, 225, 242, 262, 264, 272, 286, 289, 305, 332, 366, 370, 384, 388, 389, 405, 417, 451, 465, 530, 567, 601, 623, 691, 703, 721, 730, 745, 790, 803, 812], "ζ = 1": [-52, 23, 48, 66, 87, 90, 114, 121, 129, 139, 152, 159, 166, 167, 190, 207, 218, 235, 242, 243, 254, 264, 264, 289, 319, 321, 341, 343, 358, 386, 396, 398, 416, 431, 433, 433, 547, 574, 597, 607, 687, 696, 740, 740, 744, 777, 798, 810]}, "(0, ζ, 0)": {"ζ = 0": [-45, 0, 0, 0, 35, 68, 82, 94, 110, 137, 143, 147, 179, 197, 213, 215, 220, 221, 234, 246, 248, 272, 287, 298, 307, 330, 354, 366, 371, 374, 394, 401, 407, 417, 427, 453, 512, 598, 605, 611, 676, 688, 728, 740, 743, 784, 798, 801], "ζ = 1/2*": [-73, 29, 46, 64, 67, 76, 96, 112, 113, 136, 144, 157, 175, 175, 201, 209, 226, 234, 238, 243, 253, 262, 276, 299, 303, 321, 357, 357, 362, 376, 390, 397, 417, 428, 428, 448, 522, 596, 597, 609, 682, 692, 735, 741, 742, 781, 798, 806], "ζ = 1": [-52, 23, 48, 66, 87, 90, 114, 121, 129, 139, 152, 159, 166, 167, 190, 207, 218, 235, 242, 243, 254, 264, 264, 289, 319, 321, 341, 343, 358, 386, 396, 398, 416, 431, 433, 433, 547, 574, 597, 607, 687, 696, 740, 740, 744, 777, 798, 810]}, "(0, 0, ζ)": {"ζ = 0": [-45, 0, 0, 0, 68, 82, 94, 108, 110, 110, 137, 143, 180, 197, 207, 215, 219, 230, 246, 248, 248, 260, 272, 293, 330, 351, 354, 360, 366, 372, 374, 397, 407, 417, 440, 453, 512, 558, 611, 662, 678, 688, 703, 728, 776, 784, 791, 798], "ζ = 1/4*": [31, 41, 57, 63, 86, 99, 101, 103, 114, 122, 141, 148, 187, 194, 200, 205, 231, 232, 240, 246, 257, 263, 290, 291, 321, 335, 351, 354, 364, 369, 370, 389, 411, 419, 444, 454, 518, 550, 621, 656, 681, 689, 706, 724, 779, 785, 794, 798], "ζ = 1/2": [58, 58, 70, 70, 98, 98, 104, 104, 137, 137, 157, 157, 184, 184, 201, 201, 237, 237, 243, 243, 274, 274, 293, 293, 306, 306, 347, 347, 362, 362, 378, 378, 416, 416, 451, 451, 534, 534, 640, 640, 687, 687, 714, 714, 783, 783, 798, 798]}}, "density_of_states": {"bin_width_cm-1": 50, "percent_of_modes": [2, 10, 10, 8, 11, 10, 6, 10, 5, 3, 2, 2, 4, 3, 6, 5, 3], "percent_imaginary": 0.3}, "mean_frequency_cm-1": null, "zero_point_energy_meV_per_atom": null, "vibrational_entropy_J_per_K_mol_atoms": null, "isochoric_heat_capacity_J_per_K_mol_atoms": null}, "structure": {"cell": {"a": 6.609, "b": 9.536, "c": 6.959, "beta": 113.32}, "sites": [["Bi", "4e", 0, 0.3063, 0.25], ["Mn", "4a", 0, 0, 0], ["Ge", "4e", 0, 0.6619, 0.25], ["O", "4e", 0, 0.0797, 0.25], ["O", "8f", 0.1079, 0.2287, 0.6084], ["O", "8f", 0.1966, 0.4447, 0.9354]], "relaxed_in": "r²SCAN+U (U = 1.7 eV on Mn)", "starting_structure": "a calculated one from the Alexandria database"}, "ground_state": {"method": "r²SCAN+U", "program": "our DFT code", "energy_above_hull_meV_per_atom": 16, "magnetic_order": "antiferromagnetic"}, "notes_on_the_results": {"notes": ["There are imaginary modes at 2 of the 6 wavevectors that were calculated. The lowest calculated mode is 52i cm⁻¹ at the zone-boundary point q = (1, 0, 0) ≡ (0, 1, 0). It has 69% of its kinetic energy on O and 15% on Mn. O moves furthest. So the crystal would distort at 0 K, unless zero-point motion prevents it. Heat can make such a structure stable, which harmonic phonons can't show. The interpolation between the waves goes down to 73i cm⁻¹, which may be its own error.", "The sums over the modes don't count as values, since they need every mode to be real. With every imaginary mode, which is 0.3% of all, taken as a real one of the same size, the sums over the zone give a mean frequency of 351 cm⁻¹, a zero-point energy of 65.3 meV per atom, and at 298 K an entropy of 21.7 and a heat capacity of 19.1 J/(K·mol of atoms). The lowest gap in the spectrum runs from 467 to 512 cm⁻¹.", "The forces are those of its calculated antiferromagnetic order at 0 K.", "The dispersion's lines are in the reciprocal axes of the conventional cell, and run from Γ up to the wave that doubles the primitive cell. A point with * is interpolated, which is least sure for the lowest branches, and can make a real mode imaginary. At ζ = 0 the longitudinal modes have their shift for that direction. A mode with * that lies below the lowest calculated one may be the interpolation's own error. Here the interpolation may well make the lowest modes too soft."]}, "run_times": {"this_property": ["Our DFT code, r²SCAN+U single point, 123 runs (spin-polarised): from 31 s (32 atoms, 96 k-points) to 3.6 min (64 atoms, 48 k-points) on 16 vCPUs, summing to 3.7 h.", "Our DFT code, PBEsol+U single point, 2 runs (32 atoms, 24 k-points, spin-polarised): 14 to 15 s each on 4 vCPUs (Intel Xeon).", "Our DFT code, PBEsol+U single point (32 atoms, 96 k-points, spin-polarised): 20 s on 16 vCPUs (AMD EPYC).", "Our DFT code, PBEsol+U search for the lowest filling of the orbitals (32 atoms, 8 k-points, spin-polarised, light settings): 17 s on 4 vCPUs (Intel Xeon).", "Our DFT code, PBEsol+U relaxation (32 atoms, 24 k-points, spin-polarised, 6 steps): 16 s on 16 vCPUs (AMD EPYC).", "Our DFT code, PBEsol+U single point with band energies, 3 runs (32 atoms, 96 k-points, spin-polarised): from 23 s (bands at 10 k-points) to 43 s (bands at 86 k-points) on 16 vCPUs (AMD EPYC), summing to 96 s.", "Our DFT code, PBEsol+U DFPT permittivity and Born charges with their ground state (32 atoms, 60 k-points, further k-points of its own for the field's response, spin-polarised): 2.2 min on 16 vCPUs (AMD EPYC).", "phonopy, phonon spectrum and thermal properties from given force constants (16 atoms): 13 s on 4 vCPUs (Intel Xeon).", "phonopy, phonon density of states from given force constants (16 atoms): 5 s on 4 vCPUs (Intel Xeon).", "phonopy, phonon dispersion from given force constants (16 atoms): 2 s on 4 vCPUs (Intel Xeon).", "Together these used 61 vCPU-hours."]}}